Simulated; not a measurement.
{"formula": "RbSb(AsO4)2", "space_group": "P-3", "property": "refractive index and optical absorption", "method": {"name": "r²SCAN by independent particles, moved to HSE06's gap, without excitons, local fields, phonons or spin–orbit coupling", "program": "dft", "known_error": "In our tests on 54 crystals with direct gaps over 1.2 eV, it missed the refractive index measured below the gap by 3% on average, while Abbe numbers were about a quarter too high, and absorption near the edge was often only half the measured."}, "notes": ["If p, d or f levels of Sb form a band edge, spin–orbit coupling mixes them, which can brighten a weak or forbidden transition, though not one that parity forbids.", "Coordinates of k are in the reciprocal axes of the conventional cell.", "The remaining notes are on the crystal's structure and ground state.", "The gap in r²SCAN is typically 20 to 30% too narrow, by our tests."], "values": {"refractive_index_at_long_wavelengths": 1.69, "electronic_permittivity": 2.85, "refractive_index_at_589_nm": 1.71, "refractive_index_at_589_nm_by_polarisation": {"across c": 1.69, "along c": 1.75}, "birefringence_at_long_wavelengths": 0.052, "birefringence_at_589_nm": 0.057, "abbe_number": 41, "onset_of_direct_absorption_at_1_per_μm_eV": 4.93, "onset_above_band_gap_eV": 0.51, "onset_of_direct_absorption_at_10_per_μm_eV": 5.57, "direct_absorption_at_589_nm_per_μm": 0, "efficiency_of_an_ideal_solar_cell_0.5_μm_thick_by_direct_absorption_percent": 0.0}, "structure": {"cell": {"a": 4.961, "c": 9.05}, "sites": [["Rb", "1a", 0, 0, 0], ["Sb", "1b", 0, 0, 0.5], ["As", "2d", "1/3", "2/3", 0.3007], ["O", "2d", "1/3", "2/3", 0.121], ["O", "6g", 0.0274, 0.3317, 0.3702]], "relaxed_in": "r²SCAN", "starting_structure": "a calculated one, made by putting other elements into a structure from the Materials Project or the Crystallography Open Database and relaxing it with the learned potential PET-OMat"}, "ground_state": {"method": "r²SCAN", "program": "dft", "energy_above_hull_meV_per_atom": 0, "magnetic_order": "none"}, "notes_on_the_results": {"notes": ["Every transition is moved up by 1.14 eV, which makes the least direct gap 4.60 eV, as in HSE06. The band gap in HSE06 is 4.42 eV, and without phonons nothing is absorbed between the two.", "The transition across r²SCAN's least direct gap, at a point near k = (0, 0, 0.17), is weak: its Kane energy 2|p|²/m is 0.15 eV, as a mean over polarisations (0.23 across c and 0.00 along c). That is summed over the 2 transitions within about 0.03 eV of the lowest. The first transition at that point whose mean Kane energy is 1 eV or more lies 0.87 eV higher.", "Direct absorption that is under 1 per μm, but can still matter in a thick piece, begins at the least direct gap of 4.60 eV.", "The polarisations' onsets lie close together: their spread, from where one reaches 1 per μm to where all do, is 0.01 eV.", "Up to 12 eV, the mean ε₂, smoothed by 0.1 eV, has peaks of 2.1 at 6.0 eV, 1.7 at 7.3 eV, 1.8 at 8.2 eV and 2.7 at 9.4 eV.", "The onsets share the error of HSE06's gap. In our tests on crystals other than halides to which it gave 4 to 6 eV, HSE06 missed 14 measured band gaps by 0.4 eV on average, nearly always too narrow, and 28 edges of absorption by as much, either way."]}, "run_times": {"this_property": ["HSE06 single point with band energies (12 atoms, 32 k-points, bands at 2 k-points): 9 s on 16 vCPUs (AMD EPYC).", "r²SCAN single point with independent-particle optics (12 atoms, 108 k-points, 91 bands, k·p interpolation between the k-points): 41 s on 4 vCPUs (Intel Xeon).", "r²SCAN single point with independent-particle optics (12 atoms, 108 k-points, 1 k-point for the optics, 21 empty bands): 16 s on 4 vCPUs (Intel Xeon).", "Together these used 6.2 vCPU-minutes."]}}